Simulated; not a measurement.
{"formula": "SnS", "space_group": "P6_3mc", "property": "plasma frequency and Fermi velocity", "method": {"name": "r²SCAN+rVV10", "program": "The DFT code and BoltzTraP2 26.3.1", "known_error": "In our tests on 28 metals, its plasma frequencies missed the measured ones by 13% in the median and were mostly too high, most of all in the magnets Fe and FeSn, at 1.7 and 2.6 times the measured."}, "notes": ["BoltzTraP2 interpolated the bands from 366 irreducible k-points. The sums over the Fermi surface are at 300 K, without spin–orbit coupling. The plasma frequency is Drude's, unscreened. All electrons are taken to have one mean free path λ, which isn't calculated. Correlations that make electrons heavier are left out."], "caution": "Some of these results are doubtful; see the notes after them.", "structure": {"cell": {"a": 3.797, "c": 8.699}, "sites": [["Sn", "2a", 0, 0, 0], ["S", "2b", "1/3", "2/3", 0.1675]], "relaxed_in": "r²SCAN+rVV10", "starting_structure": "a calculated one from the Alexandria database"}, "values": {"plasma_frequency_eV": 0.28, "rms_fermi_velocity_1e5_m_per_s": 2.13, "resistivity_times_mean_free_path_1e-16_ohm_m2": null, "lowest_plasma_frequency_eV": 0.22, "highest_plasma_frequency_eV": 0.37, "resistivity_times_mean_free_path_along_best_axis_1e-16_ohm_m2": 869, "resistivity_times_mean_free_path_along_worst_axis_1e-16_ohm_m2": null}, "ground_state": {"method": "r²SCAN+rVV10", "program": "dft", "energy_above_hull_meV_per_atom": 108, "magnetic_order": "none"}, "notes_on_the_results": {"notes": ["The plasma frequency is 0.22 eV in the ab plane and 0.37 along c, with a root mean square of 0.28. On their own k-mesh, these sums have 0.018 states per eV and atom at the Fermi level.", "The resistivity times λ is 2200 × 10⁻¹⁶ Ω m² in the ab plane and 869 along c, with a harmonic mean of 1500. A product of over 999 isn't given as a value, since it is only rough, and the k-mesh's noise can make it far too low.", "In this method it has few carriers, whose number rests on a slight overlap of the bands, so these figures are only rough.", "The remaining notes are on the crystal's structure and ground state.", "The crystal lies 108 meV per atom above another structure of this formula, a measured one (COD 8104281) in space group Pnma.", "The ground state's bands, in r²SCAN+rVV10, touch or overlap only slightly, and that functional can close a real gap."]}, "run_times": {"this_property": ["r²SCAN+rVV10 single point with band energies, 4 runs (4 atoms, 605 k-points): from 8 s (bands at 165 k-points) to 29 s (bands at 320 k-points) on 4 vCPUs, summing to 75 s.", "r²SCAN+rVV10 single point with band energies (4 atoms, 605 k-points, bands at 366 k-points): 8 s on 16 vCPUs (Intel Xeon).", "BoltzTraP2, band interpolation and Boltzmann transport, 3 runs (4 atoms): from 2 s (3 bands, 76 irreducible k-points) to 3 s (2 bands, 366 irreducible k-points) on 4 vCPUs (AMD EPYC), summing to 7 s.", "Together these used 7.6 vCPU-minutes."]}}